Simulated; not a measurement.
{"formula": "Ca4Ag5Sn3", "space_group": "Cm", "property": "Mössbauer parameters", "of": {"nucleus": "119Sn"}, "method": {"name": "r²SCAN", "program": "dft", "known_error": "In our tests its isomer shifts missed 27 measured ones by 0.12 mm/s on average, and its splittings were typically a quarter off, and too large for tin(II)."}, "notes": ["The parameters are for atoms at rest. Velocities are for the γ ray of 23.87 keV. The splitting has the sign of eQVzz, for the excited level's tabulated quadrupole moment Q of −132 mb (Stone, IAEA, INDC(NDS)-0833, 2021). A site's number counts its element's sites in the structure's order.", "The isomer shift is against CaSnO₃ or SnO₂, from the density at the nucleus by a straight line that is fitted to the measured shifts of 27 sites. How well it ranks similar crystals hasn't been tested.", "Spin–orbit coupling is left out, which can move the gradients at and beside Sn. In our tests it moved some heavy elements' by next to nothing, and Bi's in Bi₂Se₃ by over half."], "values": {"sites": {"Sn1": {"isomer_shift_mm_per_s": 1.82, "quadrupole_splitting_mm_per_s": -0.47, "Vzz_1e21_V_per_m2": 5.58, "asymmetry": 0.31, "Vzz_axis": "at 73° to its shortest bond (to Ag)"}, "Sn2": {"isomer_shift_mm_per_s": 1.9, "quadrupole_splitting_mm_per_s": -0.99, "Vzz_1e21_V_per_m2": 11.9, "asymmetry": 0.19, "Vzz_axis": "towards a neighbouring Sn"}, "Sn3": {"isomer_shift_mm_per_s": 1.88, "quadrupole_splitting_mm_per_s": -1.12, "Vzz_1e21_V_per_m2": 13.5, "asymmetry": 0.06, "Vzz_axis": "towards a neighbouring Sn"}}, "mean_isomer_shift_mm_per_s": 1.87}, "structure": {"cell": {"a": 11.184, "b": 4.783, "c": 10.976, "beta": 95.72}, "sites": [["Ca", "2a", 0, 0, 0], ["Ca", "2a", 0.209, 0, 0.2796], ["Ca", "2a", 0.5028, 0, 0.4843], ["Ca", "2a", 0.7082, 0, 0.7845], ["Ag", "2a", 0.2068, 0, 0.576], ["Ag", "2a", 0.4164, 0, 0.7884], ["Ag", "2a", 0.4976, 0, 0.1889], ["Ag", "2a", 0.7127, 0, 0.0814], ["Ag", "2a", 0.9183, 0, 0.2789], ["Sn", "2a", 0.2941, 0, 0.9964], ["Sn", "2a", 0.7982, 0, 0.4926], ["Sn", "2a", 0.9976, 0, 0.6961]], "relaxed_in": "r²SCAN", "starting_structure": "a guess, made by putting other elements into a known structure and scaling its cell"}, "ground_state": {"method": "r²SCAN", "program": "dft", "energy_above_hull_meV_per_atom": 14, "magnetic_order": "none"}, "notes_on_the_results": {"notes": ["By Löwdin's projections, Sn1's valence shell holds 1.50 s and 3.59 p electrons, of which the p orbital along the axis of Vzz holds 1.17 electrons, and the two across it 1.21 each on average; Sn2's valence shell holds 1.48 s and 3.38 p electrons, of which the p orbital along the axis of Vzz holds 0.97 electrons, and the two across it 1.21 each on average; Sn3's valence shell holds 1.48 s and 3.36 p electrons, of which the p orbital along the axis of Vzz holds 0.95 electrons, and the two across it 1.21 each on average. These counts move charge from anions to cations, so they compare only between sites with like neighbours, and to about 0.03 electron. In our tests such counts followed large changes of a gradient, but not always those of about 10%. In a few test crystals an s electron was worth about +3.6 mm/s of shift, and a p electron −0.4."]}, "run_times": {"this_property": ["r²SCAN single point with electric field gradients, 2 runs (12 atoms): 28 s (384 k-points) and 45 s (768 k-points) on 16 vCPUs (AMD EPYC).", "r²SCAN single point (12 atoms, 384 k-points): 67 s on 16 vCPUs (Intel Xeon).", "Together these used 37 vCPU-minutes."]}}